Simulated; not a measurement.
{"formula": "ZrTaRh2", "space_group": "Amm2", "property": "orbital make-up of the electronic states", "method": {"name": "r²SCAN, with Löwdin's projections of the states", "program": "our DFT code", "known_error": "In our tests on 61 crystals, our DFT code and VASP agreed within 0.05 eV on a centre and 1 point on a share nine times in ten, but another choice of orbitals often changes a share by 10 to 60% of itself, and typically moves a centre by 0.1 eV, or by 0.3 for an early metal's d and 0.7 for a metal's p."}, "notes": ["Our DFT code projects the states on free atoms' orbitals, made orthogonal by Löwdin's method, and our own script averages over energy, so counts and shares are approximate.", "A shell's centre is the mean energy of the middle 80% of its filled states, over all its element's atoms, and its marks are the means around their 10% and 90% points. Its count includes its share of the bonds, so a formally empty shell has one too.", "Energies are from the Fermi level, and states are counted down to −12 eV, or −17 for Zr 4d and Ta 5d. A shell may have gaps between its marks, so its centre is a mean and needn't be a level. Weight in a distant band can pull a mark far out, and the centre too.", "Densities of states are of both spins, and are converged to about 5%, except beside narrow peaks and in dips. Those at the Fermi level are averaged over about 0.1 eV, so beside a steep edge they take in its tail.", "The rest of the states lies in shells that aren't named, such as most elements' outer s, or in no orbital, as between the atoms. Most metals' empty p shells aren't projected on, so their neighbours' counts and shares take in part of that weight.", "These states are calculated without spin–orbit coupling, which would split Ta 5d."], "values": {"filled_shells": {"Zr 4d": {"electrons_per_atom": 2.9, "centre_eV": -2.78, "lower_mark_eV": -4.9, "upper_mark_eV": -0.4}, "Ta 5d": {"electrons_per_atom": 3.8, "centre_eV": -2.7, "lower_mark_eV": -4.9, "upper_mark_eV": -0.4}, "Rh 4d": {"electrons_per_atom": 8.2, "centre_eV": -3.26, "lower_mark_eV": -4.8, "upper_mark_eV": -1.7}}, "states_at_the_fermi_level_per_eV_per_atom": 0.7, "mean_states_per_eV_per_atom_in_ranges_from_the_fermi_level": {"−1.5 to 0 eV": 0.62, "−0.3 to 0 eV": 0.68, "0 to 0.3 eV": 0.58, "0 to 1.5 eV": 0.77}, "shares_at_the_fermi_level_percent": {"Ta 5d": 34, "Zr 4d": 28, "Rh 4d": 24, "the rest": 15}, "states_at_the_fermi_level_per_eV_per_atom_of_its_element": {"Zr 4d": 0.79, "Ta 5d": 0.94, "Rh 4d": 0.33}}, "structure": {"cell": {"a": 4.33, "b": 3.107, "c": 10.119}, "sites": [["Zr", "2a", 0, 0, 0], ["Ta", "2b", 0.5, 0, 0.2856], ["Rh", "2a", 0, 0, 0.7388], ["Rh", "2b", 0.5, 0, 0.5524]], "relaxed_in": "r²SCAN", "starting_structure": "a calculated one from the Alexandria database"}, "ground_state": {"method": "r²SCAN", "program": "our DFT code", "energy_above_hull_meV_per_atom": 61, "magnetic_order": "none"}, "notes_on_the_results": {"notes": ["Within 1.5 eV of the Fermi level the density of states, per eV and atom and averaged over about 0.1 eV, is highest (1.08) at the upper end of that range. Within 1.5 eV of the Fermi level it is lowest (0.37) at −1.40 eV."]}, "run_times": {"this_property": ["Our DFT code, r²SCAN single point with density of states (4 atoms, 1,152 k-points, 7,260-point k-mesh for the density of states): 53 s on 16 vCPUs (Intel Xeon)."]}}